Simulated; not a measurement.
{"formula": "Ag14InBi", "space_group": "P4/mmm", "property": "electric field gradients and quadrupole couplings", "method": {"name": "r²SCAN", "program": "dft", "known_error": "In our tests on 74 crystals, 83 quadrupole couplings of various elements lay typically 10% from the measured ones, and within 25% four times in five, though small ones can be far off."}, "notes": ["Spin–orbit coupling is left out, which can move the gradients at and beside In and Bi. In our tests it moved some heavy elements' by next to nothing, and Bi's in Bi₂Se₃ by over half."], "caution": "Some of these results are doubtful; see the notes after them.", "structure": {"cell": {"a": 6.003, "c": 8.162}, "sites": [["Ag", "1a", 0, 0, 0], ["Ag", "1c", 0.5, 0.5, 0], ["Ag", "2e", 0, 0.5, 0.5], ["Ag", "2f", 0, 0.5, 0], ["Ag", "8r", 0.2458, 0.2458, 0.2393], ["In", "1b", 0, 0, 0.5], ["Bi", "1d", 0.5, 0.5, 0.5]], "relaxed_in": "r²SCAN", "starting_structure": "a calculated one from the Alexandria database"}, "values": {"sites": null}, "ground_state": {"method": "r²SCAN", "program": "dft", "energy_above_hull_meV_per_atom": 43, "magnetic_order": "none"}, "notes_on_the_results": {"notes": ["The gradients are for atoms at rest. Vzz is the tensor's principal value of largest size, in 10²¹ V/m², and η its asymmetry. C_Q is the size of eQVzz/h, for ²⁰⁹Bi, which has spin 9/2 and Q = −422 mb (arXiv:2503.19488). A site's number counts its element's sites in the structure's order. None is given as a value, since a gradient at Bi didn't settle.", "The gradient at Bi didn't settle, since its Vzz of about +1.69 changes by 2.83 on a coarser mesh of k-points.", "Vzz at other sites: Ag1 +0.86, Ag2 +3.06, Ag3 −2.02, Ag4 +0.31, Ag5 −1.71, In +0.28. Vzz at Ag4 and In is unsure, since it changes much with the k-points.", "At another element's site that isn't called unsure, a coarser mesh of k-points may change the gradient by up to a quarter, or by 0.04 × 10²¹ V/m² where it is small."]}, "run_times": {"this_property": ["r²SCAN single point with electric field gradients (16 atoms, 640 k-points, 800 eV cutoff): 92 s on 16 vCPUs (Intel Xeon).", "r²SCAN single point with electric field gradients (16 atoms, 294 k-points, 800 eV cutoff): 3.0 min on 4 vCPUs (Intel Xeon).", "Together these used 36 vCPU-minutes."]}}